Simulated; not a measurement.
{"film": "amorphous InGaZnO₄ of low density (5.24 g/cm³)", "defect": "one added H", "method": "Plane-wave PAW DFT in VASP 6.6.1, with the potentials In_d, Ga_d_GW, Zn, O and H, at 450 eV, in a periodic amorphous cell of about 72 metal atoms, made self-consistent at the one k-point (¼, ¼, ¼). Each run begins with a rough one in PBEsol, which in a charged cell gives a BRMIX warning, as it starts from neutral atoms. Every run is a single point at a structure that r²SCAN relaxed in our DFT code, in a cell that a learned potential had quenched. A defect's structure is a minimum from a search about one site. It needn't be the lowest there, nor its charge the stable one. The cell has one defect for about 100 O, and a uniform background cancels any charge. Its O are matched to the perfect film's by the least movement, which also names any vacant site, and a distance from the defect is from the nearest of that site and its H. r²SCAN and LAK are meta-GGAs, and HSE06 is a screened hybrid. A shift is a core electron's binding energy, as XPS sees it, less its element's mean in the perfect cell. An initial-state shift has no hole, and is that of the depth of r²SCAN's 1s level, for the metals too. A shift with the hole comes from the cost in total energy of taking an electron from one atom's O 1s, In 3d, Ga 2p or Zn 2p shell and out of the cell, while the valence electrons relax, without spin, and the atoms and the other core electrons are held. That cost less the 1s level's depth is set against its mean over eight O, or two atoms of that metal, drawn at random from the perfect cell, and the difference is added to the initial-state shift. A defect's cell is aligned with the perfect one on the levels of the half of the atoms that lie furthest from the defect. The atoms described are any hydroxyl's O, the nearest metal to any H on metal and, where electrons are trapped, the nearby metal or pair of metals whose spheres gain most s electrons in r²SCAN. Beside an H, those must also match the metals that hold the electrons in our DFT code. If that leaves no O or no metal, the most changed one is added, which is that within 4 Å whose 1s level the defect moves most, up or down. In, Ga and Zn count as bonded to O within 2.65, 2.35 and 2.5 Å, and to H within 2.45, 2.2 and 2.25, and H to O within 1.3.", "film's_making": "The film is modelled by 8 cubic, periodic and stoichiometric cells of 168 atoms, with no surface and no hydrogen of their own. A learned potential cooled each from a melt, at 10 K/ps from 1,900 to 700 K, in a swollen box that it then released, which left it less dense, with wider voids. r²SCAN relaxed the cells to zero pressure, though a cube keeps a shear stress of about 1 GPa, and aged them: it put a vacancy (neutral, and +2) or a proton at each O, or a hydride beside each metal atom, relaxed, undid that and relaxed again, and kept any form that was over 0.04 eV lower with no O–O or metal–metal bond. A wider search can still find lower ones. A sputtered or ALD film isn't made so, and its structure may differ.", "known_errors": "An initial-state shift can have the wrong sign beside a defect: in our first 450 or so defects, r²SCAN's hole added 0.4 to 1.0 eV at a hydroxyl, and took 0.3 to 1.0 eV from a metal with trapped electrons, 0.2 ± 0.1 from a hydride's metal and 0.1 ± 0.2 from an O beside a vacancy. Beside a charged defect that was alone, with no free carriers, the shifts would be roughly 0.2 eV higher for each positive charge and lower for each negative one, which can be 100% of them, and that isn't added. The few drawn atoms leave the zero of the shifts with a hole unsure by about 0.04 eV, or 8% of a shift of 0.5 eV. In five defects' cells, a cutoff of 600 eV or four k-points moved r²SCAN's shifts by at most 0.01 eV, or 2% of their mean size. Between gases, such shifts were within about 5% of those of PySCF with all electrons, though each metal had only two or three gases. No larger cell was tried, and no second code has repeated a film.", "lab_check": "Against hydroxyls' measured O 1s shifts in eight crystalline hydroxides and oxyhydroxides, r²SCAN's were 14% (0.16 eV) off on average, mostly too small, which passes our bar of 25%. LAK's and HSE06's were 12% off. In amorphous InGaZnO₄, ZnGa₂O₄ and ZnAl₂O₄, seven separations of O 1s from a metal's line, less the same in that metal's own oxide, were 92% (0.23 eV) off in r²SCAN, which misses that bar, though the sources themselves scatter by 0.1 to 0.3 eV. The shifts of metal–metal bonds in GaSe and InSe had the right sign and were 33% too small, but are too few for a test. No shift at a vacancy or a hydride was checked.", "series": "XPS shifts: added H atoms in amorphous InGaZnO₄ of low density (5.24 g/cm³)", "cell": {"name": "cell 5, site 92", "atoms_with_no_defect": "In24 Ga24 Zn24 O96", "side_Å": 13.19, "film's_density_g/cm³": 5.24}, "charge": "+1", "hydrogen_is": "a hydroxyl", "atoms_within_4_Å_of_the_defect_or_described_below,_by_their_numbers_in_this_cell,_xyz_in_Å": "H 168: 0.00 0.00 0.00; O 120: 0.05 0.61 -0.77; O 161: -0.24 -1.43 1.46; Ga 35: -1.49 0.20 -1.91; Zn 64: 1.91 0.33 -1.57; O 160: 0.49 1.59 1.86; O 92: 2.41 -0.91 0.12; O 150: -1.82 -1.46 -1.21; In 15: 1.02 2.71 0.23; Zn 60: -1.46 1.67 1.91; O 105: -2.77 0.41 1.09; Zn 55: 1.20 -2.65 0.88; In 11: -1.86 -2.50 0.56; Ga 46: -0.29 -0.69 3.16; O 162: 2.85 1.82 -0.45; O 144: -2.66 1.62 -1.54; O 138: -0.20 3.51 -1.23; O 166: -0.92 0.44 -3.63; In 3: 3.65 0.38 1.15; O 110: 1.60 1.47 -3.18; O 156: 2.62 -1.37 -2.52; O 159: -1.59 0.55 3.52", "about_this_form": ["The film doesn't go back once this defect is undone, so its changes include a lasting rearrangement."], "atoms": [{"line": "O 1s of atom 120", "is": "a hydroxyl's O", "neighbours_(and_how_many_O_each_metal_has)": "Ga at 1.96 Å (4 O), Zn at 2.04 Å (5 O), In at 2.52 Å (6 O); H at 0.984 Å", "from_the_defect_Å": 0.98, "in_the_perfect_film": "Ga at 1.86 Å (4 O), Zn at 1.99 Å (5 O), Zn at 2.06 Å (5 O), In at 2.34 Å (6 O)", "moved_from_there_Å": 0.27, "initial-state_shift_in_r²SCAN_eV": 1.07, "of_which_the_change_from_the_perfect_film_eV": 1.02, "shift_with_the_hole_eV": {"r²SCAN": 1.78, "LAK": 1.92, "HSE06": 1.82}}, {"line": "Zn 2p of atom 60", "is": "the most changed metal within 4 Å", "neighbours": "O at 1.95, 1.96, 1.99 and 2.01 Å; nearest metal In at 2.89 Å", "from_the_defect_Å": 2.93, "in_the_perfect_film": "O at 1.99, 2.02, 2.06, 2.07 and 2.19 Å; nearest metal Ga at 2.63 Å", "moved_from_there_Å": 1.54, "initial-state_shift_in_r²SCAN_eV": 0.36, "of_which_the_change_from_the_perfect_film_eV": 0.4, "shift_with_the_hole_eV": {"r²SCAN": 0.29, "LAK": 0.28, "HSE06": 0.3}}], "other_atoms_within_4_Å": {"columns": "the atom (and its neighbours), its distance from the defect in Å, its initial-state shift in r²SCAN, and the change in that from the perfect film, in eV", "rows": ["O 161 (InGaZn, was InGaZn2) 2.06 -0.10 -0.15", "Ga 35 (4 O) 2.43 0.36 0.31", "Zn 64 (5 O) 2.49 0.48 0.10", "O 160 (InGaZn) 2.50 0.21 0.38", "O 92 (InGaZn2) 2.58 0.39 0.02", "O 150 (InGaZn) 2.63 0.02 0.13", "In 15 (6 O) 2.91 0.45 0.28", "O 105 (InGaZn, was In2GaZn) 3.01 -0.14 -0.20", "Zn 55 (5 O) 3.04 0.23 0.02", "In 11 (5 O, was 6 O) 3.16 0.12 -0.02", "Ga 46 (4 O) 3.24 -0.23 0.02", "O 162 (In2GaZn) 3.41 0.84 0.23", "O 144 (InGa2Zn) 3.48 0.71 0.09", "O 138 (In2Zn2) 3.72 0.42 0.15", "O 166 (GaZn3, was GaZn2) 3.77 0.07 0.20", "In 3 (5 O) 3.85 0.35 0.04", "O 110 (Zn4) 3.85 0.30 0.00", "O 156 (InGa2Zn) 3.89 1.02 0.01", "O 159 (InGaZn) 3.90 -0.36 0.34"]}, "initial-state_shifts_in_r²SCAN_of_the_cell's_95_O_other_than_a_hydroxyl's": {"mean_change_from_the_perfect_film_of_the_12_within_4_Å_eV": 0.1, "greatest_eV": {"here": 1.02, "at_the_same_sites_in_the_perfect_film": 1.01}, "number_over_+0.8_eV": {"here": 4, "at_the_same_sites_in_the_perfect_film": 1}}, "rough_addition_to_the_shifts_beside_the_defect_if_it_were_alone,_with_no_background_or_free_carriers,_as_a_point_charge_in_the_film's_calculated_static_permittivity_eV": 0.25, "mean_seconds_for_one_hole_on_16_vCPUs,_with_the_last_two_starting_from_r²SCAN's_orbitals": {"the start in PBEsol": 274, "r²SCAN": 365, "LAK": 500, "HSE06": 2687}, "run_times": ["r²SCAN ground state, with core levels and field gradients, in VASP, 2 runs (168 to 169 atoms): 764 to 801 s each on 16 vCPUs (AMD EPYC, Intel Xeon).", "single points with a core hole in r²SCAN, then LAK, then HSE06, in VASP, 2 runs (169 atoms): 3,476 to 4,180 s each on 16 vCPUs (Intel Xeon).", "LAK ground state, with core levels and field gradients, in VASP (169 atoms): 1,324 s on 16 vCPUs (AMD EPYC).", "HSE06 ground state, with core levels and field gradients, in VASP (169 atoms): 2,709 s on 16 vCPUs (AMD EPYC)."]}